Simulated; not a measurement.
{"formula": "NaPaOSe2", "space_group": "Cmcm", "property": "band gap", "method": {"name": "HSE06, without phonons or spin–orbit coupling, but for the values that name the coupling", "program": "dft", "known_error": "In our three tests on gaps that end in an empty f level, HSE06 without spin–orbit coupling lay 0 to 1.1 eV above the measured optical gap."}, "notes": ["The change that spin–orbit coupling makes to the gap is from HSE06 made self-consistent with it.", "Coordinates of k are in the reciprocal axes of the conventional cell.", "The remaining notes are on the crystal's structure and ground state.", "Few compounds of Pa have been made, so a missing competing phase is likelier than usual."], "structure": {"cell": {"a": 3.734, "b": 14.159, "c": 8.639}, "sites": [["Na", "4a", 0, 0, 0], ["Pa", "4c", 0, 0.2661, 0.25], ["O", "4c", 0, 0.8388, 0.25], ["Se", "8f", 0, 0.3519, 0.5596]], "relaxed_in": "r²SCAN", "starting_structure": "a calculated one from the Alexandria database"}, "values": {"band_gap_eV": 1.72, "gap_type": "direct", "valence_top_at": "zone-boundary point k = (0, 1, 0)", "conduction_bottom_at": "zone-boundary point k = (0, 1, 0)", "least_direct_gap_eV": 1.72, "band_gap_with_spin_orbit_eV": 1.57, "least_direct_gap_with_spin_orbit_eV": 1.57}, "ground_state": {"method": "r²SCAN", "program": "dft", "energy_above_hull_meV_per_atom": 45, "band_gap_eV": 1.17, "band_gap_with_spin_orbit_eV": 1.01, "magnetic_order": "none"}, "run_times": {"this_property": ["HSE06 single point with band energies (10 atoms, 80 k-points, bands at 2 k-points): 2.6 min on 16 vCPUs (Intel Xeon).", "HSE06 single point (10 atoms, 20 k-points): 15 s on 16 vCPUs (AMD EPYC).", "HSE06+SOC single point (10 atoms, 20 k-points): 5.6 min on 16 vCPUs (Intel Xeon).", "Together these used 2.3 vCPU-hours."]}}